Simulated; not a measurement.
{"series": "Cl in place of Se at the dislocations of ZnSe", "what_changes": "the dislocation", "about": "These values are gathered from the members' own records, and the series may have further members that aren't given here. A pair of members is compared in the methods that have both. The methods disagree on it if two put it in opposite orders, each by more than any stated margin, and it's otherwise too close to tell if one is within that margin. Signs are counted likewise. A percentage is null where the mean size is within the margin. Agreement between methods doesn't show that they're right.", "quantities": [{"quantity": "the binding energy at the best place found, with the Fermi level at mid-gap unless a note says otherwise, in eV (positive for attraction)", "methods_and_checks": ["Plane-wave PAW DFT, on periodic arrays of dislocations 1 to 4 nm apart. r²SCAN relaxed the structures, and the other methods are single points. This kind of calculation missed its small check against measurements. In Si, r²SCAN binds neutral O 44% and neutral B 90% more strongly than measured, and neutral Au 53% more weakly, though measurements average over sites. A weaker check of sites, mostly against images of nitride alloys, passed with 9 of 10: in eight cases in GaN, AlN and diamond (four from one experiment) r²SCAN puts the solute on the observed side of the core, as its size alone would, and in GaN it picks the dislocation that gathers more Al, but not the one that gathers more Mg. Binding energies in other hosts, and the charge levels, are unchecked."], "members": [{"member": "30° Shockley partial (Se core)", "note": "Its charge is +1 at the core and +1 in the perfect crystal. Its record lists doubts.", "r²SCAN": 1.32, "HSE06": 1.36, "dielectric-dependent r²SCAN hybrid": 1.39}, {"member": "30° Shockley partial (Zn core)", "note": "Its charge is +1 at the core and +1 in the perfect crystal. Its record lists doubts."}, {"member": "perfect screw dislocation (glide set)", "note": "Its charge is +1 at the core and +1 in the perfect crystal.", "r²SCAN": 0.78, "HSE06": 0.78, "dielectric-dependent r²SCAN hybrid": 0.8}]}]}